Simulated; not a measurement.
{"formula": "CaF2", "space_group": "Pnma", "property": "point defect", "of": {"defect": "Sc on Ca's site"}, "method": {"name": "HSE06 supercell at one k-point, with the atoms held where r²SCAN left them after a search in PBEsol, and corrected for its size", "program": "VASP 6.6.1, with our DFT code for the band gap and the permittivities, and pydefect 0.10.1 for the correction", "known_error": "Twenty donors' levels were 0.13 eV from measured ones on average, but the eight deeper than 0.1 eV were 0.3 off and the worst 1.2."}, "notes": ["Charges from +1 to −3 were calculated, in a supercell of 72 atoms whose images lie 9.8 Å apart. There, at one mean-value k-point, away from Γ, VASP relaxed 23 defect structures with PBEsol, and then, with r²SCAN, the best at each charge that the defect held. A relaxation stops, often at its first step in the second functional, once it is predicted to gain under 4 meV more in the first or 8 meV in the second, and that gain is counted. One that runs out of steps may have up to 50 meV left. The size correction (after Kumagai and Oba) uses a static permittivity of 10.0 to 11.6 by axis.", "VASP then ran HSE06 on five of the defect's structures and on the perfect cell, with the atoms held. Those are the states that were stable in r²SCAN or might become so, with any other spin that lay lowest in PBEsol but that neither of the two could hold, and the hybrid hasn't tested any other charge. The valence-band top is the perfect cell's highest level, moved by r²SCAN's step from its k-point to the true top, and the gap of 10.0 eV is HSE06's by our DFT code.", "Where Sc has a partly filled d or f shell, its levels are less sure, since its structures and spins come from semilocal functionals, and a hybrid too can misplace such a shell.", "Each charge's spin was chosen at a k-point that splits degenerate levels, and in PBEsol unless another came close there, so a higher one may be the true one. Only the nearest neighbours are listed, so longer bonds may be left out.", "The remaining notes are on the crystal's structure and ground state.", "A real form can lie above another if it is made at high pressure or temperature. DFT can also misrank two forms, as r²SCAN puts rutile above anatase, and hcp Co above bcc.", "The gap of a halide in r²SCAN is typically 25 to 35% too narrow, by our tests."], "caution": "Some of these results are doubtful; see the notes after them.", "structure": {"cell": {"a": 5.927, "b": 3.563, "c": 6.972}, "sites": [["Ca", "4c", 0.2492, 0.25, 0.111], ["F", "4c", 0.3573, 0.25, 0.426], ["F", "4c", 0.479, 0.25, 0.8355]], "relaxed_in": "r²SCAN", "starting_structure": "a calculated one from the Materials Project"}, "values": {"host_band_gap_eV": 10.02, "stable_charges": [1, 0, -1], "transition_levels": [{"charges": "+1/0", "above_valence_band_eV": 7.83, "below_conduction_band_eV": 2.19}, {"charges": "0/-1", "above_valence_band_eV": 9.6, "below_conduction_band_eV": 0.42}]}, "ground_state": {"method": "r²SCAN", "program": "our DFT code", "energy_above_hull_meV_per_atom": 35, "magnetic_order": "none"}, "notes_on_the_results": {"notes": ["As the Fermi level rises through the gap, the defect's charge goes from +1 to 0, then −1. (+1/0) lies 7.83 eV above the valence-band top and 2.19 eV below the conduction-band bottom. (0/−1) lies 9.60 eV above the valence-band top and 0.42 eV below the conduction-band bottom.", "Counting from the valence-band top, the study from r²SCAN's energies, in the same gap, has (+1/0) at 7.84 eV; (0/−1) at 9.30 eV; (−1/−2) at 9.91 eV.", "At a charge of +1, it has 9 F at 2.11 to 2.92 Å, where Ca had 9 F at 2.29 to 2.73 Å. At a charge of 0, with one unpaired electron and 95% of the atoms' spin on one Sc, it has 7 F at 2.15 to 2.93 Å, where Ca had 9 F at 2.29 to 2.73 Å (of which 2 F are now 2.77 to 2.94 Å away), and lies 0.3 Å off the site. At a charge of −1, with two unpaired electrons and 82% of the atoms' spin on one Sc, it has 6 F at 2.22 to 2.48 Å, where Ca had 9 F at 2.29 to 2.73 Å (of which 3 F are now 2.88 to 3.29 Å away), and lies 0.5 Å off the site.", "In the study in r²SCAN, the last electron at a charge of −1 is bound hardly more deeply, if at all, than one that traps itself in the perfect crystal, which gains 0.62 eV with its self-interaction avoided. So it may belong or pass to the host, and that charge may not be stable. HSE06 often makes so wide a gap too narrow, by a few tenths of an eV or, in the widest, by over 2 eV, so levels may lie further from one edge or both than is given, and one just inside the true gap may be missed.", "The remaining notes are on the crystal's structure and ground state.", "The crystal lies 35 meV per atom above another structure of this formula, a measured one (COD 2300449) in space group Fm-3m."]}, "run_times": {"this_property": ["Our DFT code, r²SCAN single point (12 atoms, 60 k-points): 6 s on 4 vCPUs (AMD EPYC).", "Our DFT code, HSE06 single point (12 atoms, 32 k-points): 14 s on 16 vCPUs (AMD EPYC).", "Our DFT code, r²SCAN single point with band energies (12 atoms, 160 k-points, bands at 4 k-points): 9 s on 4 vCPUs (AMD EPYC).", "Our DFT code, r²SCAN DFPT Γ-point phonons, permittivity and Born charges with their ground state (12 atoms, 60 k-points, further k-points of its own for the field's response): 15 s on 16 vCPUs (AMD EPYC).", "pydefect, finite-size charge corrections, 28 runs: 2 to 3 s each on 4 vCPUs, summing to 65 s.", "Its runs, timed or not, include those on the perfect crystal, and the semilocal search for the defect's structures."]}}